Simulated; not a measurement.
{"formula": "Ba2BiTaO6", "space_group": "Fm-3m", "property": "infrared spectrum", "method": {"name": "r²SCAN, from the harmonic vibrations at Γ and the Born charges", "program": "dft", "known_error": "In our tests of r²SCAN on 200 measured infrared and Raman lines of 41 crystals, half of the frequencies were within 1.6% and nine in ten within 7%, soft ones worst, but no intensity was compared with a measurement."}, "notes": ["By symmetry, the optical modes are A1g + Eg + 2T2g, seen in Raman spectra alone; 4T1u, seen in infrared spectra alone; and T1g + T2u, seen in neither.", "Only a few kinds of bond are examined in naming a mode's motion, so it may also stretch others.", "The lines are at their harmonic, transverse frequencies, and a negative one is imaginary. Stability away from Γ wasn't calculated. Intensities are areas, averaged over directions and for a mole of the formula as it's written. A relative one has the largest as 100, and is null where symmetry forbids the line. Only the main shares of the kinetic energy are given.", "The values leave out spin–orbit coupling.", "The remaining notes are on the crystal's structure and ground state.", "A real form can lie above another if it is made at high pressure or temperature. DFT can also misrank two forms, as r²SCAN puts rutile above anatase, and hcp Co above bcc.", "With spin–orbit coupling a gap in r²SCAN is usually too narrow, so it needn't be nearer the real one than the gap without."], "caution": "Some of these results are doubtful; see the notes after them.", "structure": {"cell": {"a": 8.605}, "sites": [["Ba", "8c", 0.25, 0.25, 0.25], ["Bi", "4a", 0, 0, 0], ["Ta", "4b", 0.5, 0.5, 0.5], ["O", "24e", 0.2692, 0, 0]], "relaxed_in": "r²SCAN", "starting_structure": "a calculated one from the Materials Project"}, "values": {"infrared_active_lines": 4, "strongest_line_cm-1": null, "as_calculated_for_the_unstable_structure": {"strongest_line_cm-1": 410, "its_intensity_km_per_mol": 7139, "total_intensity_km_per_mol": 16410, "highest_polar_longitudinal_frequency_cm-1": 665, "lines": [{"frequency_cm-1": -127, "symmetry": "T1g", "relative_intensity": null, "raman_active": false, "kinetic_energy": "O 100%", "motion": "turns TaO₆ groups"}, {"frequency_cm-1": 40, "symmetry": "T1u", "relative_intensity": 63, "raman_active": false, "kinetic_energy": "O 50%, Ba 41%"}, {"frequency_cm-1": 79, "symmetry": "T2g", "relative_intensity": null, "raman_active": true, "kinetic_energy": "Ba 99%"}, {"frequency_cm-1": 117, "symmetry": "T1u", "relative_intensity": 36, "raman_active": false, "kinetic_energy": "Bi 59%, Ba 22%, O 19%"}, {"frequency_cm-1": 139, "symmetry": "T2u", "relative_intensity": null, "raman_active": false, "kinetic_energy": "O 100%", "motion": "bends TaO₆ groups"}, {"frequency_cm-1": 229, "symmetry": "T1u", "relative_intensity": 31, "raman_active": false, "kinetic_energy": "Ta 66%, O 20%"}, {"frequency_cm-1": 346, "symmetry": "T2g", "relative_intensity": null, "raman_active": true, "kinetic_energy": "O 99%", "motion": "bends TaO₆ groups"}, {"frequency_cm-1": 410, "symmetry": "T1u", "relative_intensity": 100, "raman_active": false, "kinetic_energy": "O 98%", "motion": "stretches Ta–O antisymmetrically"}, {"frequency_cm-1": 576, "symmetry": "Eg", "relative_intensity": null, "raman_active": true, "kinetic_energy": "O 100%", "motion": "stretches Ta–O antisymmetrically"}, {"frequency_cm-1": 809, "symmetry": "A1g", "relative_intensity": null, "raman_active": true, "kinetic_energy": "O 100%", "motion": "stretches Ta–O symmetrically"}]}}, "ground_state": {"method": "r²SCAN", "program": "dft", "energy_above_hull_meV_per_atom": 25, "magnetic_order": "none"}, "notes_on_the_results": {"notes": ["No line or strength counts as a value, since the structure is unstable.", "The Born charges, as means over directions and each element's atoms, are 2.76 for Ba, 5.42 for Bi, 7.70 for Ta and −3.11 for O. A line's dipole needn't follow from the mean Born charges, since their principal values run from −5.85 to −1.73 for O. A flat surface's strongest phonon polariton, at which the permittivity is −1, lies at 624 cm⁻¹.", "An imaginary frequency means that in r²SCAN the crystal would distort along that vibration. Moving the atoms along the vibration at 127i cm⁻¹ would lower the space group to I4/m, R-3 or C2/m, or further, depending on how its components are combined.", "The polar mode at 40 cm⁻¹ is so soft that a small error in the forces would move it far.", "The remaining notes are on the crystal's structure and ground state.", "Another structure of this formula, one from the Materials Project in space group C2/m, lies 15 meV per atom below the crystal.", "Without spin–orbit coupling, a wide gap in r²SCAN of an oxide of Bi is typically within about 10% of the measured edge of absorption."]}, "run_times": {"this_property": ["r²SCAN DFPT Γ-point phonons, permittivity and Born charges with their ground state (10 atoms, 5×5×5 k-mesh, further k-points of its own for the field's response): 25 s on 16 vCPUs (AMD EPYC)."]}}